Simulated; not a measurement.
{"formula": "Nd7VO4Se8", "space_group": "Pbam", "property": "band gap", "method": {"name": "HSE06, without phonons or spin–orbit coupling", "program": "our DFT code", "known_error": "In our tests on seven magnetic oxides of Ti or V, HSE06's gap was 0.9 to 2.2 eV wider than the measured one."}, "notes": ["The least direct gap is taken within one spin.", "Real 4f levels can lie within the gap, and absorb light below it.", "HSE06 can hold up moments and open a false gap in a compound that is really a metal, as many with one d electron or a mixed valence are.", "The remaining notes are on the crystal's structure and ground state.", "Nd is calculated as trivalent, with its 4f electrons held in the core, so their moment and levels are left out. Its PAW file is pslibrary's, regenerated with an added f projector that was set by agreement with VASP.", "r²SCAN can choose the wrong magnetic order, or give one to a crystal that really has none."], "caution": "The crystal's structure or ground state is in some doubt; see the notes after the results.", "values": {"band_gap_eV": 2.29, "gap_type": "between opposite spins", "valence_top_at": "Γ", "conduction_bottom_at": "Γ", "least_direct_gap_eV": 2.31, "least_direct_gap_at": "Γ"}, "structure": {"cell": {"a": 14.449, "b": 15.727, "c": 4.035}, "sites": [["Nd", "2a", 0, 0, 0], ["Nd", "4g", 0.2098, 0.3822, 0], ["Nd", "4h", 0.0066, 0.3117, 0.5], ["Nd", "4h", 0.2194, 0.1635, 0.5], ["V", "2c", 0, 0.5, 0], ["O", "4g", 0.0446, 0.3836, 0], ["O", "4h", 0.1722, 0.3121, 0.5], ["Se", "4g", 0.0696, 0.1731, 0], ["Se", "4g", 0.1566, 0.7351, 0], ["Se", "4h", 0.1176, 0.531, 0.5], ["Se", "4h", 0.1455, 0.9719, 0.5]], "relaxed_in": "r²SCAN", "starting_structure": "a measured one from the Crystallography Open Database"}, "ground_state": {"method": "r²SCAN", "program": "our DFT code", "energy_above_hull_meV_per_atom": 0, "band_gap_eV": 0.69, "magnetic_order_without_4f_moments": "ferromagnetic", "kind_of_order_is_decided_in_this_method": false}, "notes_on_the_results": {"notes": ["The valence top is in the majority spin, and the conduction bottom in the other.", "The remaining notes are on the crystal's structure and ground state.", "The magnetic order is undecided, since the lowest states are too close to rank with confidence."]}, "run_times": {"this_property": ["Our DFT code, HSE06 single point with band energies (40 atoms, 6 k-points, bands at 6 k-points, spin-polarised): 12 min on 32 vCPUs (AMD EPYC)."]}}